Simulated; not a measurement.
{"step": "Zn(C2H5)2* + RhCl(CO)2* → Zn(C2H5)2Cl* + Rh(CO)2*", "face": "Rh(111)", "about": "Part of a network of reactions for the thermal atomic layer deposition of Rh on itself. The slab was cut from the crystal at rev-vdW-DF2's lattice (a = 3.811 Å), and is 6.6 Å thick, with its lowest 50% of atoms held. In rev-vdW-DF2's tests of this slab with Cl, CO and an adatom, a finer k-mesh than the energies' moved an energy of adsorption by up to 0.01 eV (0.6%), a wider cell (where the site was the same) by 0.04 eV (2.1%), and more held layers by 0.06 eV (3.0%), where the percentages are of those energies' mean size. The clean slab has no moment in rev-vdW-DF2, but r²SCAN+rVV10 has a magnetic state that is 3 meV an atom lower, which isn't used.", "method": "Plane-wave PAW DFT in our DFT code. rev-vdW-DF2 made the structures and vibrations, from starts that learned potentials proposed, and r²SCAN+rVV10, optB88-vdW and RPBE are single points on those structures. optB88-vdW is close kin to rev-vdW-DF2, so their agreement shows little, and RPBE has no dispersion, so it binds large fragments too weakly. A star marks what is adsorbed. Each fragment is alone in its cell on a clean face, where a film that grows is crowded and rough. Energies are electronic, with no zero-point energy unless they say so. The slab is Rh100, with its lowest 50 atoms held, in a cell of 1.57 nm² by 27.5 Å, with a dipole correction. Its k-mesh is 2×2 shifted for structures and 3×3 for energies, which are extrapolated from a Gaussian smearing of 0.2 eV. Each energy had a search for lower electronic states. rev-vdW-DF2's also tested for a magnet, and the other methods have spin only where it found one. Wavenumbers are with the slab held still, so by the reduced mass the stretch of a bond to one of its atoms is too low, by up to about half where that atom is much the lighter. Reactants and products are each at their lowest found, and apart, from runs that aren't among those timed here. For a metal complex that any cycle doses, a whole silane, H2, O2, O3 and N2O, that is only among the forms in which it lands from the gas. Atoms count as bonded within 1.22 times the sum of their covalent radii plus 0.1 Å, and hollows of different stacking aren't told apart.", "search": "The learned potential PET-MAD began 36 scans and 80 guesses with the bonds half made, and refined the lowest. DFT tried 1 of the lowest paths, and a lower one may exist. Moves between sites and conformers are taken to be faster than the step. One calculator jumped between all these structures, which is the likely cause of any warning on its trajectory's energy.", "known_errors": ["Against 15 barriers of small molecules on Ru, Rh, Ir and NiAl, derived from measurements (three are those of functionals that match molecular beams, one of them RPBE), the mean absolute error was 0.41 eV (46% of the mean size) in rev-vdW-DF2, 0.50 (55%) in r²SCAN+rVV10, 0.35 (39%) in optB88-vdW and 0.16 (18%) in RPBE. On average rev-vdW-DF2 put the 7 from the gas 0.56 eV (77%) too low, the 5 splittings on the surface 0.29 eV (31%) too low and the 3 recombinations 0.28 eV (22%) too high. In rev-vdW-DF2, 29 differences between them of over 0.2 eV (0.87 on average) were 58% off, and 86% had the right sign. So rev-vdW-DF2 missed our pass mark (0.2 eV and 25%, with differences under 50% off and 85% right in sign). RPBE met it. Trends between faces are barely tested. No measured case had a halogen, a precursor or a large ligand, or was on Mo or a silicide.", "In all 26 whole reactions that were checked against tabulated enthalpies (of metal halides, carbonyls and RuO₄), all four methods put the way from the gaseous precursor to the film too far uphill, by a mean 1.6 to 1.9 eV a molecule (47% to 57% of the mean size). Their spread doesn't show this error, and how it's shared among the steps is unknown.", "A random 162 steps were searched again on PET-MAD alone, about three times as hard and from another seed. In rev-vdW-DF2 its top was over 0.1 eV lower (about 14% of a typical barrier) in 24, and that much higher in 11. Only 10 of the lower ones were converged saddles that lead to the products, and those were at most 0.5 eV lower.", "As a test of the program alone, VASP made r²SCAN+rVV10 single points on the same structures for 1099 steps of smaller fragments without spin. Its barriers differed from our DFT code's by a mean 0.004 eV (0.6% of their mean size), and by at most 0.03."], "outcome": "On the lowest proposed path DFT couldn't converge this step's saddle, so the barrier is only an estimate, which may be too high or too low. The top is no stationary point: DFT relaxed it with its reacting coordinates held where PET-MAD's path was highest, and with springs on any other bond within the adsorbate that was about to part. ", "in_rev-vdW-DF2": {"apart": {"RhCl(CO)2*": "Rh to 3 Rh; C to 1 Rh (×2); Cl to 2 Rh", "Rh(CO)2*": "Rh to 3 Rh; C to 1 Rh; C to 3 Rh"}, "along_the_path": {"top": {"eV_against_the_top_on_the_structures_mesh": 0.0, "parting_Rh16–Cl21_Å": 2.54, "forming_Zn1–Cl21_Å": 2.95, "bonded": "Rh to 3 Rh; C to 1 Rh; Cl to 1 Rh"}}, "at_the_top": {"bonds_to_the_slab_Å": {"Rh16–Rh(s)": [2.63, 2.69, 2.78], "C17–Rh(s)": [1.95], "Cl21–Rh(s)": [2.35]}, "own_bonds_Å": {"Zn1–C2": 2.11, "C2–C5": 1.53, "Zn1–C9": 1.95, "C9–C12": 1.53, "Zn1–Rh16": 2.52, "C2–Rh16": 2.44, "Rh16–C17": 2.06, "C17–O18": 1.18, "Rh16–C19": 1.88, "C19–O20": 1.16, "Rh16–Cl21": 2.54}, "bader_charge_e": -0.23, "bader_charges_e": {"Zn1": 0.76, "C2": -0.31, "C5": 0.02, "C9": -0.27, "C12": 0.04, "Rh16": 0.37, "C17": 0.84, "O18": -1.1, "C19": 0.95, "O20": -1.1, "Cl21": -0.44}, "work_function_eV": {"clean": 5.42, "with_it": 5.06}, "d_band_centre_of_the_bonded_atoms_when_clean_eV": -1.77, "largest_move_of_a_slab_atom_Å": 0.19, "wavenumbers_cm-1": "16i 11 25 35 48 53 60 66 77 86 87 104 107 118 161 173 191 199 223 228 230 241 266 353 360 380 398 436 467 503 520 530 631 872 918 936 943 979 993 1116 1165 1194 1217 1353 1368 1372 1408 1418 1427 1451 1457 1791 1976 2882 2894 2928 2937 2945 2953 2961 2979 2984 3011", "structure_Å": "Zn1 0.00 0.00 4.63; C2 -1.49 0.98 3.50; H3 -2.15 0.71 4.35; H4 -2.14 0.89 2.62; C5 -0.95 2.41 3.58; H6 -1.79 3.13 3.65; H7 -0.38 2.67 2.68; H8 -0.30 2.60 4.45; C9 0.97 -0.16 6.31; H10 0.68 0.69 6.96; H11 2.03 -0.01 6.07; C12 0.75 -1.49 7.04; H13 -0.30 -1.64 7.32; H14 1.05 -2.35 6.41; H15 1.35 -1.54 7.96; Rh16 -0.30 -0.73 2.23; C17 -2.15 -1.63 2.13; O18 -2.91 -1.95 2.97; C19 0.41 -2.21 3.16; O20 0.86 -3.17 3.61; Cl21 1.84 0.61 2.41; Rh(s) -0.62 0.75 0.01; Rh(s) 0.75 -1.64 0.00; Rh(s) -1.97 -1.61 0.19; Rh(s) 2.10 0.74 0.08"}}, "notes": ["Zn(C2H5)2* has no energy, as it relaxed to Zn(C2H5)* + C2H5*.", "Zn(C2H5)2Cl* has no energy, as it relaxed to Zn(C2H5)* + C2H5* + Cl*.", "Whatever has over nine atoms other than H is in a wider cell than the rest. Each energy is taken against its own cell's clean slab."], "notes_on_the_results": {"doubts": ["Rh(CO)2* has a ligand that touches its Rh only by another atom than the usual C, which is 2.59 Å away."]}, "run_times": ["a search for a fragment's poses with the learned potential PET-MAD (115 atoms): 2,335 s on 16 vCPUs (AMD EPYC).", "a search for a step's saddles with the learned potential PET-MAD (121 atoms): 2,075 s on 16 vCPUs (Intel Xeon).", "rev-vdW-DF2 search for a saddle and its ends in our DFT code, with the learned potential PET-MAD choosing the steps (121 atoms): 8,150 s on 16 vCPUs (Intel Xeon).", "rev-vdW-DF2 relaxation of a slab in our DFT code (100 atoms): 59 s on 16 vCPUs (AMD EPYC).", "rev-vdW-DF2 single point on a slab in our DFT code, with a search for lower electronic states, 3 runs (100 to 121 atoms): 39 to 1,206 s each on 16 vCPUs (AMD EPYC).", "r²SCAN+rVV10 single point on a slab in our DFT code, with a search for lower electronic states, 2 runs (100 to 121 atoms): 298 to 670 s each on 16 vCPUs (AMD EPYC, Intel Xeon).", "optB88-vdW single point on a slab in our DFT code, with a search for lower electronic states, 2 runs (100 to 121 atoms): 86 to 222 s each on 16 vCPUs (AMD EPYC).", "RPBE single point on a slab in our DFT code, with a search for lower electronic states, 2 runs (100 to 121 atoms): 68 to 143 s each on 16 vCPUs (AMD EPYC, Intel Xeon).", "rev-vdW-DF2 force constants of an adsorbate by finite differences in our DFT code, 4 runs (121 atoms): 1,167 to 1,595 s each on 16 vCPUs (AMD EPYC)."]}